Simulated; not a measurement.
{"formula": "Y3Te2S", "space_group": "C2/m", "property": "orbital make-up of the electronic states", "method": {"name": "r²SCAN+rVV10, with Löwdin's projections of the states", "program": "our DFT code", "known_error": "In our tests on 61 crystals, our DFT code and VASP agreed within 0.05 eV on a centre and 1 point on a share nine times in ten, but another choice of orbitals often changes a share by 10 to 60% of itself, and typically moves a centre by 0.1 eV, or by 0.3 for an early metal's d and 0.7 for a metal's p."}, "notes": ["Our DFT code projects the states on free atoms' orbitals, made orthogonal by Löwdin's method, and our own script averages over energy, so counts and shares are approximate.", "A shell's centre is the mean energy of the middle 80% of its filled states, over all its element's atoms, and its marks are the means around their 10% and 90% points. Its count includes its share of the bonds, so a formally empty shell has one too.", "Energies are from the Fermi level, and states are counted down to −17 eV. A shell may have gaps between its marks, so its centre is a mean and needn't be a level. Weight in a distant band can pull a mark far out, and the centre too.", "Densities of states are of both spins, and are converged to about 5%, except beside narrow peaks and in dips. Those at the Fermi level are averaged over about 0.1 eV, so beside a steep edge they take in its tail.", "The rest of the states lies in shells that aren't named, such as most elements' outer s, or in no orbital, as between the atoms. Most metals' empty p shells aren't projected on, so their neighbours' counts and shares take in part of that weight.", "The d shell of Y is wide enough to take in part of the neighbours' states, so its weight in the filled states and at the Fermi level can be too high.", "These states are calculated without spin–orbit coupling, which would split Te 5p."], "structure": {"cell": {"a": 7.224, "b": 12.529, "c": 7.35, "beta": 109.15}, "sites": [["Y", "4i", 0.2079, 0, 0.7077], ["Y", "8j", 0.2472, 0.1801, 0.2843], ["Te", "2a", 0, 0, 0], ["Te", "2d", 0, 0.5, 0.5], ["Te", "4g", 0, 0.3424, 0], ["S", "4h", 0, 0.1684, 0.5]], "relaxed_in": "r²SCAN+rVV10", "starting_structure": "a calculated one from the Alexandria database"}, "values": {"filled_shells": {"Y 4d": {"electrons_per_atom": 2.2, "centre_eV": null, "lower_mark_eV": null, "upper_mark_eV": -0.3}, "Te 5s": {"electrons_per_atom": 1.6, "centre_eV": -12.69, "lower_mark_eV": -13.2, "upper_mark_eV": -12.2}, "Te 5p": {"electrons_per_atom": 4.5, "centre_eV": -4.31, "lower_mark_eV": -5.7, "upper_mark_eV": -3.1}, "S 3p": {"electrons_per_atom": 4.5, "centre_eV": -5.64, "lower_mark_eV": -6.3, "upper_mark_eV": -4.6}}, "states_at_the_fermi_level_per_eV_per_atom": 0.36, "mean_states_per_eV_per_atom_in_ranges_from_the_fermi_level": {"−1.5 to 0 eV": 0.32, "−0.3 to 0 eV": 0.37, "0 to 0.3 eV": 0.34, "0 to 1.5 eV": 0.65}, "shares_at_the_fermi_level_percent": {"Y 4d": 85, "Te 5p": 5, "S 3p": 1, "Te 5s": 1, "the rest": 8}, "states_at_the_fermi_level_per_eV_per_atom_of_its_element": {"Y 4d": 0.61, "Te 5s": 0.007, "Te 5p": 0.057, "S 3p": 0.026}}, "ground_state": {"method": "r²SCAN+rVV10", "program": "our DFT code", "energy_above_hull_meV_per_atom": 52, "magnetic_order": "none"}, "notes_on_the_results": {"notes": ["Part of Y 4d lies far down, among the s bands, which pull its lower mark down to −9.7 eV, and can pull its centre too, which comes out at −3.39 eV, so neither is given as a value.", "Within 1.5 eV of the Fermi level the density of states, per eV and atom and averaged over about 0.1 eV, is highest (1.04) at +1.40 eV. Within 1.5 eV of the Fermi level it is lowest (0.11) at the lower end of that range."]}, "run_times": {"this_property": ["Our DFT code, r²SCAN+rVV10 single point with density of states (12 atoms, 180 k-points, 1,210-point k-mesh for the density of states): 90 s on 16 vCPUs (AMD EPYC)."]}}